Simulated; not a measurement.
{"what": "Modifying a surface, as before an etch: O replaced by 2 Br, on bare bixbyite In₂O₃(111)", "coverage": "12 exchanges in the cell, which is 6.8 per nm², or 12 for each (1×1) cell of the unreconstructed face", "series": "The coverage changes, through 1, 3, 6, 9 and 12 in the cell.", "method": "Plane-wave PAW DFT in our DFT code, with a smooth cutoff centred on 570 eV, a Γ-centred 2×2 mesh, a dipole correction, and Gaussian smearing of 0.02 eV, extrapolated to zero. Slabs and gases were relaxed in r²SCAN+rVV10. RPBE, rev-vdW-DF2 and HSE06 are single points on the r²SCAN+rVV10 structures and lattice, and of those only rev-vdW-DF2 has dispersion. The cell keeps the untreated lattice, so a modified layer can be strained. Energies have no zero-point, thermal or spin–orbit terms, and none is a barrier. Each slab's energy had a search for lower electronic states, spin-polarised ones included (a lighter one in HSE06). Each gas is the lowest of a few shapes, in each functional's own lowest spin, which needn't be the measured ground state.", "starting_surface": "In₄₈O₇₂, over 177.7 Å². The slab was cut from the bulk crystal, with 3 trilayers, of which the lowest is held. Its back is bare and relaxed.", "search": "Basin hopping with short anneals, on the learned potentials PET-MAD-XS and PET-MAD-S (1.6), which have no spin, tried 12,839 structures, with the added atoms on the surface, in its bonds and beneath it. From the lowest, 200 more were tried on another learned potential. In at least one round the lowest there didn't count, as part of its layer had come off or stood too high. The lowest structures with other added elements were also tried here, first on a learned potential. The surface's own atoms could move, but none was added or lost beyond the exchange, which fixes only the net composition. A structure didn't count if a molecule had come off, if two like added atoms had bonded, if one lay among the held atoms, or if it stood over 6 Å above the starting top. As that limit had refused lower structures here, a last search of 5,050 more, and then on the other potential, allowed 9 Å. DFT calculated 25 of them and relaxed 24, with PET-MAD-S choosing the optimiser's steps. The lowest in this cell needn't be the real surface's form, nor one that it can reach.", "known_errors": "This surface's values haven't been checked against measurements. On elemental metals, r²SCAN+rVV10 overbound 14 measured adatoms by a mean 12% of their bonds (0.41 eV), and RPBE erred by 5%. Against nine measured enthalpies of reactions among main-group gases, the bare electronic energies were off by a mean 2% (0.16 eV) in r²SCAN+rVV10, 8% in RPBE, 5% in rev-vdW-DF2 and 2% in HSE06. Against four of tungsten's fluorides, which also lack spin–orbit coupling, r²SCAN+rVV10 overbound by a mean 7% (0.9 eV). Removal energies haven't been checked against measurements, and aren't etch rates. They can jump by several eV between coverages, with how well the hole heals. Of about 1,600 whose remaining atoms another calculation also reached, a fifth were over 10% lower with the rest in its lowest known form. RPBE's removal energies can be far below the others'. In one test each on Si, TiN and HfO₂, relaxing the slabs in RPBE at its own volume raised them by 1, 5 and 19% (up to 0.65 eV), which closed under a fifth of that difference. A second search, twice as hard and from another seed, ended over 0.05 eV a cell above or below the first in 3 of 78 plain overlayers, and in 33 of 76 rebuilt layers. Those 33 differed by a median 3% of the mean reaction energy (0.04 eV), and four by over 10%. On the same structures and one k-point, VASP differed from our DFT code by a mean 0.7% in both 173 reaction energies (0.01 eV) and 100 removal energies (0.03 eV). Lower structures can still have been missed. A rebuilt layer's shift of levels depends on the structure that its search ended in, which all the methods share. In 76 such layers a second search moved it by a mean 22% (0.24 eV) in r²SCAN+rVV10, and by up to 2 eV, with a change of sign. It moved 78 plain overlayers' shifts by a mean 4%, and seven of those by 0.05 to 0.5 eV.", "lowest_structure_in_r²SCAN+rVV10": "Back bonds broken in the cell, besides those of the atoms that were exchanged: 4. Added atoms that lie beneath a neighbour: 6. Atoms other than H, N, O, S and halogens that lie over 1.2 Å from the starting places that they best match: 4 In (up to 6.3 Å; 4 lifted by over 1.5 Å, and at most 5.7).", "reaction_energies_eV (negative is downhill)": [{"reaction": "O(surface) + 2 HBr(g) → 2 Br(surface) + H₂O(g)", "mean_from_the_starting_surface": {"r²SCAN+rVV10": -1.86, "RPBE": -1.3, "rev-vdW-DF2": -1.71, "HSE06": -1.71}, "methods_on_its_sign": "they agree", "mean_from_9_to_12_in_the_cell": {"r²SCAN+rVV10": -1.13, "RPBE": -0.84, "rev-vdW-DF2": -1.09, "HSE06": -1.13}}, {"reaction": "O(surface) + Br₂(g) → 2 Br(surface) + 1/2 O₂(g)", "mean_from_the_starting_surface": {"r²SCAN+rVV10": -0.42, "RPBE": 0.11, "rev-vdW-DF2": -0.17, "HSE06": -0.18}, "methods_on_its_sign": "they disagree, though the two with dispersion agree"}], "taking_off_an_atom": {"about": "The energy to take one atom of the surface into the gas, alone or with ligands from within 5 Å. PET-MAD-S ranked up to 12 unlike atoms that have enough within that reach, mostly with only their own and the nearest others, and DFT relaxed what the easiest of those left behind. That had no further search, so each value is an upper bound on its reaction's energy in this cell. A lone atom was taken from a modified site. Bonds and moves are net changes, since a like atom can drop into the hole. Only these products were tried.", "from_this_surface": [{"leaves_as": "InBr₃(g)", "its_unpaired_electrons_in_r²SCAN+rVV10": 0, "energy_eV": {"r²SCAN+rVV10": 1.24, "RPBE": -0.12, "rev-vdW-DF2": 0.98, "HSE06": 0.42}, "methods_on_the_sign": "they disagree, though the two with dispersion agree", "bonds_cut": {"In–Br": 3}, "net_bonds_gained_by_the_rest": {"In–Br": -1}, "its_ligands": "It had 3 of its 3 ligands, but by the net change it left 1 of those behind, and took 1 from other atoms.", "atoms_tried": 4, "largest_move_of_the_rest_Å": 2.28}]}, "the_modified_layer": {"about": "All in r²SCAN+rVV10, as means over each group. For the surface's own atoms, two numbers are the values before and after the modification. Bonds are judged by distance. A back bond joins two of the starting surface's atoms, other than H and terminal groups, and counts as broken once it's 25% longer or another atom has gone into it. ICOHP (more negative for a stronger covalent bond, and not a bond energy) and the bond order ICOBI come from our DFT code's own, still provisional projection, and compare only between bonds of the same elements. Bader's charges are left out where their basins are in doubt. Löwdin's depend on the projection, and show only trends.", "added_atoms": [{"atoms": "9 Br, bonded to 2 In", "height_over_those_Å": 1.22, "Bader_charge_e": -0.51, "Löwdin_charge_e": -0.13, "Br–In": {"length_Å": 2.688, "range_Å": [2.53, 2.87], "ICOHP_eV": -3.47, "ICOBI": 0.52}}, {"atoms": "6 Br, bonded to 1 In", "height_over_those_Å": 1.03, "Bader_charge_e": -0.48, "Löwdin_charge_e": -0.22, "Br–In": {"length_Å": 2.457, "ICOHP_eV": -5.65, "ICOBI": 0.93}}, {"atoms": "4 Br, bonded to 2 In, with at least one of those over 0.6 Å above it", "height_over_those_Å": -0.07, "Bader_charge_e": -0.52, "Löwdin_charge_e": -0.14, "Br–In": {"length_Å": 2.681, "range_Å": [2.53, 2.85], "ICOHP_eV": -3.51, "ICOBI": 0.52}}, {"atoms": "3 Br, bonded to 3 In", "height_over_those_Å": 1.88, "Bader_charge_e": -0.55, "Löwdin_charge_e": -0.08, "Br–In": {"length_Å": 2.786, "range_Å": [2.72, 2.86], "ICOHP_eV": -2.56, "ICOBI": 0.37}}, {"atoms": "2 Br, bonded to 3 In, with at least one of those over 0.6 Å above it", "height_over_those_Å": 0.98, "Bader_charge_e": -0.6, "Löwdin_charge_e": -0.18, "Br–In": {"length_Å": 2.894, "range_Å": [2.73, 3.01], "ICOHP_eV": -2.19, "ICOBI": 0.32}}], "lowest_and_highest_added_atom_over_the_starting_top_Å": [-2.14, 6.5], "mean_distance_to_the_nearest_like_added_atom_Å": {"Br": 3.54}, "the_surface's_atoms": [{"atoms": "8 In, bonded to 1 Br of the added atoms", "rise_Å": -0.03, "Bader_charge_e": [1.93, 1.89], "change_of_Löwdin_charge_e": -0.1, "back_bonds_an_atom": {"before": 5.6, "kept": 4.8, "lost_in_the_exchange": 0.9}, "kept_back_bonds": {"to": "O", "length_Å": [2.19, 2.158], "ICOHP_eV": [-3.48, -3.68], "ICOBI": [0.421, 0.44]}}, {"atoms": "6 In, bonded to 2 Br of the added atoms", "rise_Å": 0.08, "Bader_charge_e": [1.9, 1.83], "change_of_Löwdin_charge_e": -0.21, "back_bonds_an_atom": {"before": 5.2, "kept": 3.8, "lost_in_the_exchange": 1.3}, "kept_back_bonds": {"to": "O", "length_Å": [2.167, 2.153], "ICOHP_eV": [-3.64, -3.63], "ICOBI": [0.452, 0.435]}}, {"atoms": "2 In, bonded to 3 Br of the added atoms", "rise_Å": 0.19, "Bader_charge_e": [1.9, 1.78], "change_of_Löwdin_charge_e": -0.28, "back_bonds_an_atom": {"before": 5.0, "kept": 3.0, "lost_in_the_exchange": 2.0}, "kept_back_bonds": {"to": "O", "length_Å": [2.162, 2.113], "ICOHP_eV": [-3.66, -3.98], "ICOBI": [0.453, 0.477]}}, {"atoms": "1 lifted In, bonded to 3 Br of the added atoms", "rise_Å": 2.89, "Bader_charge_e": [1.91, 1.56], "change_of_Löwdin_charge_e": -0.45, "back_bonds_an_atom": {"before": 5.0, "kept": 1.0, "lost_in_the_exchange": 4.0}, "kept_back_bonds": {"to": "O", "length_Å": [2.132, 2.059], "ICOHP_eV": [-4.37, -4.51], "ICOBI": [0.553, 0.582]}}, {"atoms": "1 In, bonded to 4 Br of the added atoms", "rise_Å": 0.03, "Bader_charge_e": [1.94, 1.7], "change_of_Löwdin_charge_e": -0.4, "back_bonds_an_atom": {"before": 6.0, "kept": 2.0, "lost_in_the_exchange": 4.0}, "kept_back_bonds": {"to": "O", "length_Å": [2.265, 2.121], "ICOHP_eV": [-2.72, -4.05], "ICOBI": [0.313, 0.514]}}, {"atoms": "1 lifted In, bonded to 4 Br of the added atoms", "rise_Å": 4.61, "Bader_charge_e": [1.89, 1.45], "change_of_Löwdin_charge_e": -0.54, "back_bonds_an_atom": {"before": 5.0, "kept": 0.0, "lost_in_the_exchange": 5.0}}, {"atoms": "2 lifted In, bonded to 5 Br of the added atoms", "rise_Å": 5.06, "Bader_charge_e": [1.94, 1.48], "change_of_Löwdin_charge_e": -0.58, "back_bonds_an_atom": {"before": 6.0, "kept": 0.0, "broken": 2.0, "lost_in_the_exchange": 4.0}}], "broken_back_bonds_in_the_cell": 4}, "levels_eV": {"about": "The edges are the highest filled and lowest empty levels on the mesh, from the vacuum over the top face. The whole slab's are often states of its untreated back, so the upper half's take only levels with a third or more of their weight above about the starting slab's middle, and can jump by 1 eV or more as a level crosses that share. They are a thin slab's, which may be surface states, and aren't the bulk's ionisation energy or electron affinity.", "edges": {"r²SCAN+rVV10": {"before": {"whole_slab": [-6.5, -5.09], "upper_half": [-6.5, -5.09]}, "after": {"whole_slab": [-7.54, -6.06], "upper_half": [-7.54, -4.82]}}, "HSE06": {"before": {"whole_slab": [-7.18, -4.8], "upper_half": [-7.18, -4.8]}, "after": {"whole_slab": [-8.06, -5.86], "upper_half": [-8.06, -4.6]}}}, "rise_of_the_vacuum_level_over_the_held_atoms'_potential": {"r²SCAN+rVV10": 1.19, "RPBE": 1.17, "rev-vdW-DF2": 0.99, "HSE06": 1.28}}, "other_structures": {"others_that_r²SCAN+rVV10_relaxed_to_within_0.01_to_0.2_eV_a_cell": 3, "some_with_other_sites_or_bonds (which needn't be the next lowest)": [{"r²SCAN+rVV10_energy_above_this_one_eV_a_cell": 0.15, "added_atoms": "8 Br bonded to 1 In; 7 Br bonded to 2 In; 5 Br bonded to 2 In, with at least one of those over 0.6 Å above it; 3 Br bonded to 3 In; 1 Br bonded to 4 In, with at least one of those over 0.6 Å above it. Broken bonds of the surface's own: 4."}, {"r²SCAN+rVV10_energy_above_this_one_eV_a_cell": 0.37, "added_atoms": "8 Br bonded to 2 In; 7 Br bonded to 1 In; 4 Br bonded to 2 In, with at least one of those over 0.6 Å above it; 3 Br bonded to 3 In; 2 Br bonded to 3 In, with at least one of those over 0.6 Å above it. Broken bonds of the surface's own: 4."}, {"r²SCAN+rVV10_energy_above_this_one_eV_a_cell": 0.39, "added_atoms": "8 Br bonded to 1 In; 7 Br bonded to 2 In; 5 Br bonded to 2 In, with at least one of those over 0.6 Å above it; 3 Br bonded to 3 In; 1 Br bonded to 3 In, with at least one of those over 0.6 Å above it. Broken bonds of the surface's own: 4."}]}, "structure": {"about": "Relaxed in r²SCAN+rVV10, in Cartesian Å, and without its 40 deepest atoms.", "cell": [[14.324, 0.0, 0.0], [-7.162, 12.405, 0.0], [0.0, 0.0, 27.0]], "added": ["Br 9.81 3.37 16.45", "Br 1.12 9.23 14.84", "Br 7.61 0.99 14.62", "Br 4.06 11.91 14.61", "Br -6.13 11.76 14.43", "Br -1.44 2.74 14.24", "Br 10.62 5.97 13.56", "Br -2.41 11.08 13.20", "Br 6.70 4.67 12.64", "Br 10.05 2.37 11.96", "Br 1.40 11.26 11.38", "Br 5.42 11.52 11.24", "Br 0.35 2.07 11.17", "Br 2.58 4.89 11.02", "Br 7.14 8.12 10.90", "Br -5.19 11.43 10.90", "Br -3.48 8.38 10.85", "Br 0.15 7.82 10.83", "Br 6.97 1.95 10.35", "Br -2.03 4.67 10.16", "Br 4.05 8.62 9.76", "Br 12.53 1.47 8.43", "Br 2.72 11.95 8.34", "Br 9.00 3.13 7.81"], "others": ["In 10.19 1.88 14.54", "In 0.01 11.03 13.59", "In 13.47 0.44 13.29", "In 9.08 4.90 11.98", "O 9.05 5.35 9.97", "O 3.69 1.84 9.54", "O -1.92 11.45 9.47", "O 5.53 5.26 9.34", "In 7.21 12.31 9.19", "In 8.76 9.37 9.16", "In 7.35 6.18 9.09", "In 1.89 2.89 9.08", "In -0.02 12.09 9.05", "In 5.10 3.24 9.02", "In 10.66 6.34 8.96", "In 1.69 8.86 8.86", "In 3.62 6.07 8.86", "In -1.95 9.47 8.77", "In -3.65 12.33 8.74", "In -0.21 5.96 8.70", "O 0.13 10.07 8.40", "O -1.90 7.40 8.33", "O 1.69 6.83 8.31", "O 8.94 7.51 8.23", "O 7.33 10.53 8.14", "O 0.48 4.05 8.12", "O -3.95 10.18 8.09", "O 3.34 4.10 8.07", "O 1.61 0.89 8.06", "O 5.63 3.02 6.99", "O 7.08 6.02 6.98", "O 6.93 0.08 6.88", "O 10.74 5.89 6.81", "O 3.86 6.45 6.70", "O 1.93 9.05 6.63", "O -3.25 12.38 6.57", "O -1.68 9.51 6.50", "O -0.27 6.24 6.49", "O 5.15 9.12 6.49", "O -1.86 3.45 6.25", "In 0.24 10.36 6.15", "In 8.93 6.96 6.15", "In -2.04 7.38 6.13", "In 1.79 6.92 6.11", "In 8.72 1.01 6.10", "In 3.81 4.28 6.06", "In 6.85 10.24 6.05", "In 0.08 4.13 6.02", "In -3.62 10.28 5.97", "In 3.56 10.31 5.96", "In 7.10 4.13 5.93", "In 2.04 0.83 5.89", "In 5.40 1.25 5.78", "In 5.58 7.19 5.77", "In 12.56 1.43 5.74", "In 10.62 4.07 5.71", "O 5.28 11.75 5.54", "O -5.63 11.15 5.51", "O 0.35 1.96 5.49", "O -3.94 8.25 5.33", "O 1.94 11.56 5.28", "O 1.97 4.88 5.28", "O 7.47 8.22 5.26", "O 3.51 2.34 5.24", "O 10.43 1.87 5.23", "O 8.80 5.05 4.99", "O 7.28 2.17 4.98", "O 5.47 5.04 4.93"]}, "run_times": ["r²SCAN+rVV10 relaxation of the starting surface in our DFT code, with other functionals' single points (120 atoms): 1,735 s on 16 vCPUs (Intel Xeon).", "r²SCAN+rVV10 relaxations of a gas in our DFT code, with other functionals' single points, 5 runs (2 to 4 atoms): 99 to 800 s each on 8 vCPUs (AMD EPYC).", "relaxations with the treatment undone, on the learned potential PET-MAD-S (1.6): 144 s on 16 vCPUs (AMD EPYC 9755).", "HSE06 single points in our DFT code, from r²SCAN+rVV10's states (120 atoms): 53 s on one H200.", "basin hopping on the learned potentials PET-MAD-XS and PET-MAD-S (1.6), 3 runs (132 atoms): 3,766 to 5,047 s each on 16 vCPUs (AMD EPYC, Intel Xeon).", "random changes to structures, with no calculation, 3 runs: 7 to 9 s each on 4 vCPUs (AMD EPYC).", "relaxations with a learned potential, and not DFT, 5 runs (132 atoms): 1 to 32 s each on one shared H100.", "r²SCAN+rVV10 relaxations of a coverage's candidates in our DFT code, with other functionals' single points, 2 runs (132 atoms): 3,581 to 9,742 s each on 16 vCPUs (AMD EPYC 9755, Intel Xeon).", "r²SCAN+rVV10 relaxations of the surfaces that products leave behind, in our DFT code, with other functionals' single points (128 atoms): 3,435 s on 16 vCPUs (AMD EPYC 9755).", "HSE06 single points in our DFT code, from r²SCAN+rVV10's states (132 atoms): 103 s on one H100."]}